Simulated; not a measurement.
{"formula": "C10H11N3O2", "space_group": "P-1", "property": "relaxed structure and formation energy", "method": {"name": "r²SCAN+rVV10", "program": "dft", "known_error": "On molecular and organic crystals with hydrogen in our tests, none with a Hubbard U, it put 14 formation energies 0.1 eV per atom below their measured enthalpies, and made volumes 5% too small, on average. Its competing phases and elements may have used any of our builds. Put on one zero, their energies agreed within 0.13 meV per atom in nine of ten, but about one magnetic run in fifty ended in another state."}, "notes": ["The hull is built from a list of measured and predicted phases of these elements, in the same method. Most of those were relaxed by a learned potential and then loosely by DFT, which in a few left the potential's cell as it was.", "The formation energy leaves out zero-point energy, which matters with so much hydrogen, and in our tests those of compounds rich in N–H bonds lay 0.06 to 0.19 eV per atom below their measured enthalpies.", "The cohesive energy is relative to free atoms, and not to free molecules.", "An organic compound can lie far above the hull and still keep, since its bonds change only over high barriers.", "The groups are judged by their atoms' distances, and leave out bonds to metals.", "A label such as C1 counts that element's sites, in the structure's order.", "The formation energy is relative to graphite, H₂ molecules, O₂ molecules and N₂ molecules.", "Our list of phases has no other structure of this formula, so none was compared."], "caution": "Some of these results are doubtful; see the notes after them.", "values": {"formation_energy_eV_per_atom": -0.073, "energy_above_hull_meV_per_atom": 319, "cohesive_energy_eV_per_atom": 4.8, "band_gap_eV": 1.82, "gap_is_direct": false, "least_direct_gap_eV": 1.87, "density_g_per_cm3": 1.42, "volume_Å3_per_atom": 9.22, "magnetic_order": "none", "covalent_groups_of_non_metals_per_formula_unit": {"C10H11N3O2": 1}, "dimensions_of_bonding": 0, "is_polar": false, "nearest_neighbours_Å": {"H–N": 1.01, "C–H": 1.08, "C–N": 1.16, "O–N": 1.23, "C–C": 1.37}, "neighbours": {"C1": "1 N at 1.16 Å and 1 C at 1.42 Å (N–C–C 179°)", "C2": "3 C (1 at 1.39, 1 at 1.41 and 1 at 1.42 Å)", "C3, C4 and C5": "1 H at 1.08 Å and 2 C at 1.37 to 1.42 Å (C–C–C 120 to 122°)", "C6 and C7": "2 C at 1.39 to 1.43 Å and 1 N at 1.33 to 1.43 Å", "C8": "2 H at 1.09 and 1.10 Å (107° apart), 1 N at 1.46 Å and 1 C at 1.52 Å (N–C–C 109°)", "C9": "2 H at 1.10 Å (107° apart) and 2 C at 1.52 Å (C–C–C 112°)", "C10": "3 H at 1.09 Å and 1 C at 1.52 Å", "H1, H2, H3, H4, H5, H6, H8, H9, H10 and H11": "1 C at 1.08 to 1.10 Å", "H7": "1 N at 1.01 Å, facing 1 O at 1.87 Å (N–H···O 130°)", "O1 and O2": "1 N at 1.23 to 1.24 Å", "N1": "1 C at 1.16 Å", "N2": "2 O at 1.23 and 1.24 Å (122° apart) and 1 C at 1.43 Å", "N3": "1 H at 1.01 Å and 2 C at 1.33 and 1.46 Å (C–N–C 124°)"}, "lowest_mixture_of_other_formulas": [{"formula": "C", "share_of_atoms": 0.365}, {"formula": "NH3·H2O", "space_group": "Pbca", "share_of_atoms": 0.269, "formation_energy_eV_per_atom": -0.675}, {"formula": "NH4CH2O2N", "space_group": "Ibam", "share_of_atoms": 0.211, "formation_energy_eV_per_atom": -0.731, "structure_is_from": "the Materials Project"}, {"formula": "NH3", "space_group": "P2_13", "share_of_atoms": 0.154, "formation_energy_eV_per_atom": -0.365, "structure_is_from": "the Materials Project"}], "energy_above_that_mixture_meV_per_atom": 319}, "structure": {"cell": {"a": 7.321, "b": 7.83, "c": 8.922, "alpha": 109.65, "beta": 94.86, "gamma": 90.68}, "sites": [["C", "2i", -0.0075, 0.1988, 0.4276], ["C", "2i", 0.0815, 0.1749, 0.2875], ["C", "2i", 0.1047, 0.3226, 0.2324], ["C", "2i", 0.1443, 0.007, 0.2023], ["C", "2i", 0.1846, 0.3, 0.0944], ["C", "2i", 0.2256, 0.9832, 0.0616], ["C", "2i", 0.2462, 0.129, 0.0006], ["C", "2i", 0.3318, 0.2579, 0.7978], ["C", "2i", 0.4153, 0.1874, 0.6398], ["C", "2i", 0.4509, 0.3383, 0.5733], ["H", "2i", 0.0588, 0.4552, 0.2998], ["H", "2i", 0.1291, 0.8924, 0.2429], ["H", "2i", 0.2005, 0.4146, 0.0543], ["H", "2i", 0.1954, 0.3088, 0.7808], ["H", "2i", 0.3237, 0.0798, 0.5556], ["H", "2i", 0.3263, 0.4104, 0.5623], ["H", "2i", 0.3527, -0.0143, 0.7991], ["H", "2i", 0.4166, 0.3712, 0.8821], ["H", "2i", 0.447, 0.562, 0.3479], ["H", "2i", 0.4551, 0.8746, 0.3422], ["H", "2i", 0.4981, 0.7145, 0.5444], ["O", "2i", 0.2616, 0.6854, 0.0392], ["O", "2i", 0.347, 0.7722, 0.8488], ["N", "2i", 0.0813, 0.7786, 0.4577], ["N", "2i", 0.2814, 0.8039, 0.9791], ["N", "2i", 0.3172, 0.112, 0.8636]], "relaxed_in": "r²SCAN+rVV10", "before_relaxation": {"source": "a measured one from the Crystallography Open Database", "space_group": "P-1", "cell": {"a": 7.632, "b": 7.92, "c": 9.244, "alpha": 109.3, "beta": 91.28, "gamma": 93}, "sites": [["C", "2i", 0, 0.2015, 0.4274], ["C", "2i", 0.0851, 0.1755, 0.2854], ["C", "2i", 0.1124, 0.3178, 0.2288], ["C", "2i", 0.1414, 0.0104, 0.2017], ["C", "2i", 0.189, 0.2953, 0.094], ["C", "2i", 0.2198, 0.9857, 0.0637], ["C", "2i", 0.2472, 0.1269, 0.0023], ["C", "2i", 0.3404, 0.2542, 0.8029], ["C", "2i", 0.4237, 0.1875, 0.6512], ["C", "2i", 0.4572, 0.3339, 0.5821], ["H", "2i", 0.077, 0.4304, 0.2853], ["H", "2i", 0.1264, 0.9147, 0.2384], ["H", "2i", 0.2043, 0.3931, 0.06], ["H", "2i", 0.2266, 0.2975, 0.7898], ["H", "2i", 0.3477, 0.0921, 0.5811], ["H", "2i", 0.3479, 0.3816, 0.5668], ["H", "2i", 0.3558, 0.0076, 0.8175], ["H", "2i", 0.4132, 0.3533, 0.8722], ["H", "2i", 0.4659, 0.5723, 0.3498], ["H", "2i", 0.4658, 0.8622, 0.3359], ["H", "2i", 0.4891, 0.7147, 0.5147], ["O", "2i", 0.2437, 0.6908, 0.0417], ["O", "2i", 0.3393, 0.7747, 0.8583], ["N", "2i", 0.0667, 0.7745, 0.4589], ["N", "2i", 0.2712, 0.807, 0.9829], ["N", "2i", 0.3192, 0.1104, 0.8688]]}}, "measured": ["Measured at an unlisted temperature: a = 7.632 Å, b = 7.920 Å, c = 9.244 Å, α = 109.30°, β = 91.28° and γ = 93.00° (Liu and Jia, Acta Crystallographica E, 2011; COD 2233064). The relaxed volume is 8.9% smaller. In the measured cell, the relaxed fractional coordinates put every atom but H within 0.15 Å of its measured place, and every H within 0.31 Å. A measured place of H is often rough, above all where it was found with X-rays, which hardly see H and put it too near the atom that it is bonded to."], "notes_on_the_results": {"notes": ["DFT reaches this structure both by itself and after a learned potential has taken the relaxation's first steps. No distortion of lower symmetry was looked for, except any that an order of spins or orbitals brings, so the crystal may be unstable against one.", "Its volume ends 9% smaller than in the measured structure from which it began. The calculation leaves out thermal and zero-point expansion.", "The strongest bonds, judged by their lengths, form separate C₁₀H₁₁O₂N₃ groups, and the shortest contact between those is H–O at 2.21 Å. Between atoms other than H it is N–N at 3.11 Å.", "No moments survive from a start with parallel spins.", "The band gap is indirect, from the zone-boundary point k = (0.5, 0, 0) to the zone-boundary point k = (0, 0, 0.5). The least direct gap lies at the zone-boundary point k = (0.5, 0, 0). Here k is in the reciprocal axes of the conventional cell.", "In our tests on crystals of molecules, so narrow a gap in r²SCAN+rVV10 was typically 25 to 40% narrower than HSE06's, which may itself be too narrow."]}, "run_times": {"relaxation_and_ground_state": ["The learned potential PET-MAD, first guess at the structure, which DFT may not use (52 atoms): 33 s on 4 vCPUs (AMD EPYC).", "r²SCAN+rVV10 single point, 2 runs (52 atoms, 3×3×3 k-mesh, spin-polarised): 13 to 14 s each on 16 vCPUs (AMD EPYC).", "r²SCAN+rVV10 relaxation, 5 runs (52 atoms): from 8 s (24 k-points, 2 steps) to 36 s (3×3×3 k-mesh, 16 steps) on 16 vCPUs (AMD EPYC), summing to 96 s.", "r²SCAN+rVV10 single point with band energies, 2 runs (52 atoms, 24 k-points): 14 s (bands at 44 k-points) and 23 s (bands at 107 k-points) on 16 vCPUs (AMD EPYC).", "Together these used 45 vCPU-minutes."]}}